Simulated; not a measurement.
{"film": "amorphous In–Ga–Zn oxide (In:Ga:Zn = 2:1:3)", "defect": "one added H", "method": "Plane-wave PAW DFT in VASP 6.6.1, with the potentials In_d, Ga_d_GW, Zn, O and H, at 450 eV, in a periodic amorphous cell of about 72 metal atoms, made self-consistent at the one k-point (¼, ¼, ¼). Each run begins with a rough one in PBEsol, which in a charged cell gives a BRMIX warning, as it starts from neutral atoms. Every run is a single point at a structure that r²SCAN relaxed in our DFT code, in a cell that a learned potential had quenched. A defect's structure is a minimum from a search about one site. It needn't be the lowest there, nor its charge the stable one. The cell has one defect for about 100 O, and a uniform background cancels any charge. Its O are matched to the perfect film's by the least movement, which also names any vacant site, and a distance from the defect is from the nearest of that site and its H. r²SCAN and LAK are meta-GGAs, and HSE06 is a screened hybrid. A shift is a core electron's binding energy, as XPS sees it, less its element's mean in the perfect cell. An initial-state shift has no hole, and is that of the depth of r²SCAN's 1s level, for the metals too. A shift with the hole comes from the cost in total energy of taking an electron from one atom's O 1s, In 3d, Ga 2p or Zn 2p shell and out of the cell, while the valence electrons relax, without spin, and the atoms and the other core electrons are held. That cost less the 1s level's depth is set against its mean over eight O, or two atoms of that metal, drawn at random from the perfect cell, and the difference is added to the initial-state shift. A defect's cell is aligned with the perfect one on the levels of the half of the atoms that lie furthest from the defect. The atoms described are any hydroxyl's O, the nearest metal to any H on metal and, where electrons are trapped, the nearby metal or pair of metals whose spheres gain most s electrons in r²SCAN. Beside an H, those must also match the metals that hold the electrons in our DFT code. If that leaves no O or no metal, the most changed one is added, which is that within 4 Å whose 1s level the defect moves most, up or down. In, Ga and Zn count as bonded to O within 2.65, 2.35 and 2.5 Å, and to H within 2.45, 2.2 and 2.25, and H to O within 1.3.", "film's_making": "The film is modelled by 7 cubic, periodic and stoichiometric cells of 162 atoms, with no surface and no hydrogen of their own. A learned potential cooled each from a melt, at 10 K/ps from 1,900 to 700 K, at no pressure. 3 more of this film's cells were dropped for beginning to crystallise. r²SCAN relaxed the cells to zero pressure, though a cube keeps a shear stress of about 1 GPa, and aged them: it put a vacancy (neutral, and +2) or a proton at each O, or a hydride beside each metal atom, relaxed, undid that and relaxed again, and kept any form that was over 0.04 eV lower with no O–O or metal–metal bond. A wider search can still find lower ones. A sputtered or ALD film isn't made so, and its structure may differ.", "known_errors": "An initial-state shift can have the wrong sign beside a defect: in our first 450 or so defects, r²SCAN's hole added 0.4 to 1.0 eV at a hydroxyl, and took 0.3 to 1.0 eV from a metal with trapped electrons, 0.2 ± 0.1 from a hydride's metal and 0.1 ± 0.2 from an O beside a vacancy. Beside a charged defect that was alone, with no free carriers, the shifts would be roughly 0.2 eV higher for each positive charge and lower for each negative one, which can be 100% of them, and that isn't added. The few drawn atoms leave the zero of the shifts with a hole unsure by about 0.04 eV, or 8% of a shift of 0.5 eV. In five defects' cells, a cutoff of 600 eV or four k-points moved r²SCAN's shifts by at most 0.01 eV, or 2% of their mean size. Between gases, such shifts were within about 5% of those of PySCF with all electrons, though each metal had only two or three gases. No larger cell was tried, and no second code has repeated a film.", "lab_check": "Against hydroxyls' measured O 1s shifts in eight crystalline hydroxides and oxyhydroxides, r²SCAN's were 14% (0.16 eV) off on average, mostly too small, which passes our bar of 25%. LAK's and HSE06's were 12% off. In amorphous InGaZnO₄, ZnGa₂O₄ and ZnAl₂O₄, seven separations of O 1s from a metal's line, less the same in that metal's own oxide, were 92% (0.23 eV) off in r²SCAN, which misses that bar, though the sources themselves scatter by 0.1 to 0.3 eV. The shifts of metal–metal bonds in GaSe and InSe had the right sign and were 33% too small, but are too few for a test. No shift at a vacancy or a hydride was checked.", "series": "XPS shifts: added H atoms in amorphous In–Ga–Zn oxide (In:Ga:Zn = 2:1:3)", "cell": {"name": "cell 5, site 154", "atoms_with_no_defect": "In24 Ga12 Zn36 O90", "side_Å": 12.71, "film's_density_g/cm³": 6.06}, "charge": "+1", "hydrogen_is": "a hydroxyl", "atoms_within_4_Å_of_the_defect_or_described_below,_by_their_numbers_in_this_cell,_xyz_in_Å": "H 162: 0.00 0.00 0.00; O 141: -0.80 -0.07 -0.55; O 154: 1.35 -1.46 0.08; Ga 27: -0.40 1.24 -2.01; In 4: -0.43 -2.39 -0.56; Zn 36: -2.47 0.83 0.21; O 158: -0.54 2.54 -0.53; Zn 52: 0.72 0.19 2.62; O 155: 1.44 0.92 -2.23; O 77: -1.03 -0.51 2.80; In 9: 2.35 -1.06 -1.84; O 96: 2.56 0.36 2.06; O 89: 0.57 -2.10 -2.52; O 119: -0.09 1.98 2.70; Zn 67: -0.75 3.10 1.27; O 161: -3.24 -0.89 0.78; O 153: -1.48 0.37 -3.27; O 95: -2.17 -2.27 -1.82; Zn 56: 2.79 1.99 1.19; Zn 59: -2.35 -1.78 2.24; In 1: 3.02 -1.72 1.34; O 110: -1.52 -3.21 1.25; O 151: -2.67 2.26 1.48; Zn 62: -1.95 1.30 3.01; Zn 41: -1.13 -1.49 -3.33", "about_this_form": ["The film doesn't go back once this defect is undone, so its changes include a lasting rearrangement."], "atoms": [{"line": "O 1s of atom 141", "is": "a hydroxyl's O", "neighbours_(and_how_many_O_each_metal_has)": "Ga at 2.00 Å (5 O), Zn at 2.04 Å (4 O), In at 2.35 Å (6 O); H at 0.974 Å", "from_the_defect_Å": 0.97, "in_the_perfect_film": "Ga at 1.93 Å (5 O), Zn at 1.96 Å (4 O), Zn at 2.07 Å (5 O), In at 2.30 Å (6 O)", "moved_from_there_Å": 0.27, "initial-state_shift_in_r²SCAN_eV": 0.87, "of_which_the_change_from_the_perfect_film_eV": 1.06, "shift_with_the_hole_eV": {"r²SCAN": 1.52, "LAK": 1.65, "HSE06": 1.55}}, {"line": "Zn 2p of atom 52", "is": "the most changed metal within 4 Å", "neighbours": "O at 1.89, 1.94, 1.97 and 2.05 Å; nearest metal Zn at 2.73 Å", "from_the_defect_Å": 2.72, "in_the_perfect_film": "O at 2.00, 2.07, 2.08, 2.14 and 2.17 Å; nearest metal Zn at 2.97 Å", "moved_from_there_Å": 1.27, "initial-state_shift_in_r²SCAN_eV": 0.23, "of_which_the_change_from_the_perfect_film_eV": 0.31, "shift_with_the_hole_eV": {"r²SCAN": 0.16, "LAK": 0.13, "HSE06": 0.17}}], "other_atoms_within_4_Å": {"columns": "the atom (and its neighbours), its distance from the defect in Å, its initial-state shift in r²SCAN, and the change in that from the perfect film, in eV", "rows": ["O 154 (In3, was In3Zn) 1.99 -0.50 -0.14", "Ga 27 (5 O) 2.39 0.04 0.15", "In 4 (6 O) 2.49 0.13 0.00", "Zn 36 (4 O) 2.61 -0.20 0.23", "O 158 (Ga2Zn) 2.65 -0.14 0.12", "O 155 (InGa2) 2.81 0.17 0.08", "O 77 (Zn4) 3.03 0.17 0.22", "In 9 (6 O) 3.17 0.03 -0.07", "O 96 (InZn3) 3.31 0.74 0.27", "O 89 (In2Zn2) 3.33 -0.25 -0.01", "O 119 (Zn4) 3.35 -0.07 0.24", "Zn 67 (4 O) 3.43 -0.36 0.19", "O 161 (InZn3) 3.45 -0.35 0.10", "O 153 (InGaZn) 3.61 -0.18 0.08", "O 95 (In2GaZn) 3.63 0.33 0.00", "Zn 56 (3 O) 3.63 1.00 0.01", "Zn 59 (5 O) 3.70 -0.07 0.17", "In 1 (6 O) 3.73 -0.22 0.00", "O 110 (In2Zn2) 3.77 0.13 0.14", "O 151 (Zn4) 3.80 -0.08 0.04", "Zn 62 (4 O) 3.82 -0.15 -0.05", "Zn 41 (4 O) 3.82 -0.26 0.00"]}, "initial-state_shifts_in_r²SCAN_of_the_cell's_89_O_other_than_a_hydroxyl's": {"mean_change_from_the_perfect_film_of_the_12_within_4_Å_eV": 0.1, "greatest_eV": {"here": 0.74, "at_the_same_sites_in_the_perfect_film": 0.69}, "number_over_+0.8_eV": {"here": 0, "at_the_same_sites_in_the_perfect_film": 0}}, "rough_addition_to_the_shifts_beside_the_defect_if_it_were_alone,_with_no_background_or_free_carriers,_as_a_point_charge_in_the_film's_calculated_static_permittivity_eV": 0.18, "mean_seconds_for_one_hole_on_16_vCPUs,_with_the_last_two_starting_from_r²SCAN's_orbitals": {"the start in PBEsol": 212, "r²SCAN": 384, "LAK": 499, "HSE06": 2363}, "run_times": ["r²SCAN ground state, with core levels and field gradients, in VASP, 2 runs (162 to 163 atoms): 600 to 614 s each on 16 vCPUs (AMD EPYC).", "single points with a core hole in r²SCAN, then LAK, then HSE06, in VASP, 2 runs (163 atoms): 2,707 to 4,208 s each on 16 vCPUs (AMD EPYC, Intel Xeon).", "LAK ground state, with core levels and field gradients, in VASP (163 atoms): 689 s on 16 vCPUs (Intel Xeon).", "HSE06 ground state, with core levels and field gradients, in VASP (163 atoms): 2,703 s on 16 vCPUs (Intel Xeon)."]}